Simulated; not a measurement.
{"formula": "Rb6OCl4", "space_group": "R-3c", "property": "band gap under pressure", "method": {"name": "r²SCAN+rVV10, from cells of slightly less and more volume with the shape and atoms relaxed, at 0 K", "program": "dft", "known_error": "In our tests of r²SCAN on nine mostly stiff crystals without moments, the gap's dE/d ln V was on average 1.0 eV from the measured one and its dE/dP 7 meV per GPa, though a soft crystal's error per GPa can be many times that."}, "notes": ["The remaining notes are on the crystal's structure and ground state.", "The gap in r²SCAN+rVV10 is typically 20 to 30% too narrow, by our tests."], "structure": {"cell": {"a": 12.431, "c": 15.782}, "sites": [["Rb", "36f", 0.0297, 0.1879, 0.4008], ["O", "6b", 0, 0, 0], ["Cl", "6a", 0, 0, 0.25], ["Cl", "18e", 0.3771, 0, 0.25]], "relaxed_in": "r²SCAN+rVV10", "starting_structure": "a calculated one from the Materials Project"}, "values": {"gap_slope_with_pressure_meV_per_GPa": 124, "gap_slope_with_log_volume_eV": -2.1, "least_direct_gap_slope_with_log_volume_eV": -2.1, "hydrostatic_bulk_modulus_GPa": 16.9}, "ground_state": {"method": "r²SCAN+rVV10", "program": "dft", "energy_above_hull_meV_per_atom": 0, "band_gap_eV": 2.11, "magnetic_order": "none"}, "notes_on_the_results": {"notes": ["With 2% less and more volume (steps of 0.02 in ln V), and the shape and atoms relaxed, the pressure changes by +0.35 and −0.32 GPa, which is a bulk modulus of 16.9 GPa. Each 1% of volume changes a by 0.39% and c by 0.23%.", "The r²SCAN+rVV10 gap changes by +43 meV when squeezed and by −41 meV when stretched, so dE/d ln V is −2.10 eV and dE/dP is 124.2 meV per GPa.", "The gap stays direct, so the least direct gap has nearly the same slope."]}, "run_times": {"this_property": ["r²SCAN+rVV10 relaxation in a fixed cell, 5 runs (22 atoms, 54 k-points): from 11 s (1 step) to 21 s (3 steps) on 16 vCPUs (AMD EPYC), summing to 78 s.", "r²SCAN+rVV10 single point with band energies, 3 runs (22 atoms, 3×3×3 k-mesh, bands at 8 k-points): 7 to 13 s each on 16 vCPUs (AMD EPYC), summing to 30 s.", "Together these used 29 vCPU-minutes."]}}